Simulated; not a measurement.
{"formula": "Li2PdO2", "space_group": "Immm", "property": "point defect", "of": {"defect": "Pd on Li's site"}, "method": {"name": "DD-RSH-CAM supercell at one k-point, with the atoms held where r²SCAN left them after a search in PBEsol, and corrected for its size", "program": "VASP 6.6.1, with our DFT code for the band gap and the permittivities, and pydefect 0.10.1 for the correction"}, "notes": ["Charges from +3 to −1 were calculated, in a supercell of 80 atoms whose images lie 9.6 Å apart. There, at one mean-value k-point, away from Γ, VASP relaxed 15 defect structures with PBEsol, and then, with r²SCAN, the best at each charge that the defect held. A relaxation stops, often at its first step in the second functional, once it is predicted to gain under 4 meV more in the first or 8 meV in the second, and that gain is counted. One that runs out of steps may have up to 50 meV left. The size correction (after Kumagai and Oba) uses a static permittivity of 5.7 to 14.4 by axis.", "Where Pd has a partly filled d or f shell, its levels are less sure, since its structures and spins come from semilocal functionals, and a hybrid too can misplace such a shell.", "Only the nearest neighbours are listed, so longer bonds may be left out.", "The remaining notes are on the crystal's structure and ground state.", "In our tests on compounds of Rh, Ir, Pd, Pt or Au with oxygen or a halogen, the gap in r²SCAN was typically 30 to 50% narrower than HSE06's, which may itself be too wide."], "structure": {"cell": {"a": 2.991, "b": 3.743, "c": 9.203}, "sites": [["Li", "4i", 0, 0, 0.2992], ["Pd", "2a", 0, 0, 0], ["O", "4j", 0.5, 0, 0.1509]], "relaxed_in": "r²SCAN", "starting_structure": "a measured one from the Crystallography Open Database"}, "values": {"host_band_gap_eV": 4.84, "stable_charges": [1, 0, -1], "transition_levels": [{"charges": "+1/0", "above_valence_band_eV": 1.84, "below_conduction_band_eV": 3.0}, {"charges": "0/-1", "above_valence_band_eV": 3.79, "below_conduction_band_eV": 1.06}]}, "ground_state": {"method": "r²SCAN", "program": "our DFT code", "energy_above_hull_meV_per_atom": 0, "magnetic_order": "none"}, "notes_on_the_results": {"notes": ["VASP then ran DD-RSH-CAM on three of the defect's structures and on the perfect cell, with the atoms held. Those are the states that were stable in r²SCAN or might become so, with any other spin that lay lowest in PBEsol but that neither of the two could hold, and the hybrid hasn't tested any other charge. The valence-band top is the perfect cell's highest level, moved by r²SCAN's step from its k-point to the true top, and the gap of 4.8 eV is DD-RSH-CAM's by our DFT code. DD-RSH-CAM's share of exact exchange falls from 100% at short range to 20% at long range, which is the inverse of the crystal's electronic permittivity, and is half way between at 0.4 Å. Where a band edge is made of d levels whose shell isn't full, DD-RSH-CAM's gap can be far too wide: by 1 to 3 eV in the monoxides from MnO to NiO (Liu et al., 2020, J. Phys.: Condens. Matter 32, 015502). In our tests it is 0.7 eV too wide in TiO₂, whose shell is empty, and in LiCoO₂, whose cobalt has no moment, it is 6.5 eV where HSE06 gives 4.2.", "As the Fermi level rises through the gap, the defect's charge goes from +1 to 0, then −1. (+1/0) lies 1.84 eV above the valence-band top and 3.00 eV below the conduction-band bottom. (0/−1) lies 3.79 eV above the valence-band top and 1.06 eV below the conduction-band bottom.", "Counting from the valence-band top, the study from r²SCAN's energies, in HSE06's gap of 3.2 eV, has (+1/0) at 1.38 eV; (0/−1) at 2.22 eV. That puts (+1/0) 1.81 eV and (0/−1) 0.97 eV below HSE06's conduction-band bottom.", "At a charge of +1, it has 4 O at 1.98 to 2.35 Å, where Li had 4 O at 1.93 to 2.02 Å, and lies 0.4 Å off the site. At a charge of 0, with one unpaired electron and 78% of the atoms' spin on one Pd, it has 4 O at 2.05 to 2.44 Å, where Li had 4 O at 1.93 to 2.02 Å, and lies 0.5 Å off the site. At a charge of −1, it has 2 O at 2.08 Å, where Li had 4 O at 1.93 to 2.02 Å (of which 2 O are now 2.57 Å away), and lies 0.6 Å off the site."], "on_the_method": {"known_error": "This sort of defect wasn't checked systematically, but donors' levels deeper than 0.1 eV were 0.4 eV from measured ones on average, and anion vacancies' 0.2 eV."}}, "run_times": {"this_property": ["Our DFT code, r²SCAN DFPT permittivity and Born charges with their ground state (5 atoms, 320 k-points, further k-points of its own for the field's response): 23 s on 4 vCPUs (AMD EPYC).", "Our DFT code, RPA@r²SCAN dielectric matrix at one q-point with its ground state (5 atoms, 9 k-points, 462 empty bands, 150 eV screening cutoff): 3 s on 4 vCPUs (Intel Xeon).", "Our DFT code, DD-RSH-CAM single point (5 atoms, 243 k-points): 27 s on 16 vCPUs (Intel Xeon).", "Our DFT code, DD-RSH-CAM's screened stand-in single point with band energies (5 atoms, 243 k-points, bands at 6 k-points): 41 s on 16 vCPUs (Intel Xeon).", "Our DFT code, r²SCAN single point (5 atoms, 200 k-points): 5 s on 4 vCPUs (AMD EPYC).", "Our DFT code, HSE06 single point with band energies (5 atoms, 243 k-points, bands at 6 k-points): 20 s on 16 vCPUs (AMD EPYC).", "Our DFT code, r²SCAN single point with band energies (5 atoms, 384 k-points, bands at 4 k-points): 7 s on 4 vCPUs (AMD EPYC).", "Our DFT code, r²SCAN DFPT Γ-point phonons, permittivity and Born charges with their ground state (5 atoms, 320 k-points, further k-points of its own for the field's response): 16 s on 16 vCPUs (AMD EPYC).", "pydefect, finite-size charge corrections, 17 runs: 2 to 4 s each on 4 vCPUs, summing to 50 s.", "Its runs, timed or not, include those on the perfect crystal, and the semilocal search for the defect's structures."]}}